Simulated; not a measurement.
{"formula": "Sc4W2Ge3C3", "space_group": "C2/c", "property": "band gap", "method": {"name": "HSE06, without phonons or spin–orbit coupling", "program": "dft", "known_error": "In our tests HSE06 closed several narrow gaps, of up to 0.3 eV, and an optical one of 0.75 eV. A zero can also be false where the real crystal has a lower symmetry."}, "values": {"band_gap_eV": 0.0, "band_gap_with_spin_orbit_eV": null}, "structure": {"cell": {"a": 9.682, "b": 5.627, "c": 13.55, "beta": 103.79}, "sites": [["Sc", "8f", 0.1152, 0.0743, 0.0973], ["Sc", "8f", 0.2128, 0.0897, 0.4024], ["W", "8f", 0.0638, 0.4114, 0.9218], ["Ge", "4e", 0, 0.8572, 0.25], ["Ge", "8f", 0.1393, 0.4485, 0.2485], ["C", "4c", 0.25, 0.25, 0], ["C", "8f", 0.0791, 0.2619, 0.4998]], "relaxed_in": "r²SCAN", "starting_structure": "a calculated one from the Open Quantum Materials Database"}, "ground_state": {"method": "r²SCAN", "program": "dft", "energy_above_hull_meV_per_atom": 0, "band_gap_eV": 0.0, "band_gap_with_spin_orbit_eV": 0.0, "magnetic_order": "none"}, "notes_on_the_results": {"notes": ["HSE06 with spin–orbit coupling wasn't run, since so plain a metal would have no gap with it either."]}, "run_times": {"this_property": ["HSE06 single point with band energies (24 atoms, 42 k-points, bands at 12 k-points): 1.7 min on 16 vCPUs (Intel Xeon)."]}}